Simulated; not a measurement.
{"formula": "Cr", "space_group": "Im-3m", "property": "the elastic constants, and the bulk, shear and Young's moduli", "method": {"name": "small strains, starting from the crystal as relaxed in rev-vdW-DF2", "program": "VASP 6.6.1", "run_in": "rev-vdW-DF2", "as_run": ["VASP strained the relaxed crystal, in rev-vdW-DF2."], "in_general": "The cell is strained slightly along each independent direction, its atoms are relaxed, and the elastic constants are read from the stresses, in the ground state's own method and magnetic order. The moduli are Hill's means for a dense polycrystal at 0 K. They say how a perfect crystal gives at first, and nothing of when it yields or breaks. Our DFT code, VASP or ABINIT gives the forces and stresses, and our own scripts fit the constants to them. Outside our DFT code they also relax the atoms, and they correct VASP's stress for its cutoff."}, "notes": ["VASP strained the relaxed crystal, in rev-vdW-DF2."], "values": {"bulk_modulus_in_GPa": 217, "shear_modulus_in_GPa": 130, "Young's_modulus_in_GPa": 325}, "structure": {"cell": {"a": 2.84}, "sites": [["Cr", "2a", 0, 0, 0]], "relaxed_in": "rev-vdW-DF2", "starting_structure": "a measured one from the Crystallography Open Database"}, "notes_on_the_results": {"notes": ["Elastic constants in GPa (atoms relaxed under strains of about 2%): C₁₁ = 477, C₁₂ = 87.2, C₄₄ = 98.6.", "A polycrystal, by Hill's mean: bulk modulus 217 GPa, shear modulus 130 GPa, Young's modulus 325 GPa, Poisson's ratio 0.25."]}, "run_times": {"this_calculation": ["The learned potential PET-OMat, finite-difference Hessian to precondition DFT's relaxation, 3 runs (2 atoms): 1 s each on 4 vCPUs (AMD EPYC), summing to 3 s.", "VASP, rev-vdW-DF2 relaxation in a fixed cell for the elastic constants, 3 runs (2 atoms, 29×29×29 k-mesh, spin-polarised, 1 step): 77 s to 11 min each on 16 vCPUs, summing to 24 min.", "Together these used 6.3 vCPU-hours."]}}